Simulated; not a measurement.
{"material": "amorphous SiO₂/largely crystalline HfO₂ with an oxide layer of 50% La and 50% Pa", "family": "dipole layers between amorphous silica and largely crystalline hafnia", "design": {"dopant": "La", "codopant": "Pa", "share": 50}, "added_cations_1e14_per_cm2": {"La": 3.63, "Pa": 3.63}, "method": "Learned potentials made this structure. NEP89 quenched the two films, and PET-MAD relaxed them, and then, with every mass set to 25 u, melted the middle of the stack at 5000 K, held it at 3200 K for 4.5 ps, cooled it to 1400 K in 9 ps and then to 100 K, and relaxed it. r²SCAN at 500 eV (PAW, Γ point, dipole correction) then relaxed it for up to 12 steps, towards 0.12 eV/Å. Atoms tagged 0 stayed where the potentials put them, and those tagged 2 moved as one body. The undoped stacks' and crystalline oxides' values were calculated beforehand in the DFT code, with the same PAW files. A threshold shift is the vacuum step of a blank, which is the same stack with a layer of HfO₂, less this stack's.", "check_against_measurements": "This method missed its check: for six elements, differences between mean shifts were 0.32 V off, where 0.25 was allowed and predicting no change gives 0.44. That supports a large change's direction, and not its size. The other quantities are unchecked. No measured shift was compared for Pa.", "limits": "There is no silicon channel, gate metal or fixed charge, and the layer was put at the interface by hand. The potentials have no explicit long-range electrostatics. PET-MAD's energies favour large dipoles more than r²SCAN's do, so it probably exaggerates differences between layers. The slab's free faces can set its gap. The melt's height is fixed by an assumed volume for each oxide, which the added thickness mostly repeats.", "note": "This is one small glass. Its step scatters from glass to glass by 0.6 to 1.2 V, depending on the layer, so only the mean of many is a prediction. A state's shares are as the DFT code divides it among the atoms, and another division would give other shares.", "zero_of_the_shifts": "The blank only adds HfO₂ to HfO₂, which should shift nothing, yet its vacuum step lies 0.26 ± 0.05 V from that of the stack with no layer, for an unknown cause. So the zero of these shifts is unsure by about that much, and those from the blank were mostly more negative than the measured ones.", "threshold_shift_of_all_cells_V": {"mean": -0.387, "standard_error": 0.07, "cells": 128, "mean_from_the_stack_with_no_layer": -0.122}, "r2SCAN": {"vacuum_step_hafnia_less_silica_eV": -0.772, "slab_gap_eV": 3.19, "highest_filled_state_shares": {"Si": 0.0, "O": 0.95, "Hf": 0.04, "La": 0.0, "Pa": 0.0}, "lowest_empty_state_shares": {"Si": 0.0, "O": 0.1, "Hf": 0.0, "La": 0.0, "Pa": 0.89}, "threshold_shift_V": -1.32, "largest_force_left_eV_per_angstrom": 0.081, "dopants": {"La": {"effective_coordination_number": 5.58, "oxygen_bond_angstrom": 2.425, "share_of_its_oxygens_on_Si": 0.17, "share_of_its_oxygens_on_Hf": 0.65}, "Pa": {"effective_coordination_number": 4.86, "oxygen_bond_angstrom": 2.142, "share_of_its_oxygens_on_Si": 0.42, "share_of_its_oxygens_on_Hf": 0.37}}, "Si_O_Si_bridges": 42, "oxygens_on_one_Si": 12, "O_O_bonds": 0}, "structure_from_the_learned_potentials": {"cell_angstrom": [10.5, 10.5, 30.0], "elements": "Si O Si Si Si O O O O Si O O Si O O O O O Si O O Si O O Si Si O Si O Si O O O O Si O O Si O Si O O O Si Si O Si Si Si O Si O O O Si O O O O O O O O Si O O O O O Si O O O Hf Hf Hf Hf Hf Hf O Hf O Hf O O O O O Hf Hf O O O O Hf O O O Hf O O O O O Hf O O O O Hf Hf Hf Hf O O O O O O O O Hf O Hf O O O Hf O O O O Hf O O O O Hf O Hf O O Hf O O O La O O Pa O La O O La Pa Pa O O O O Pa La O O O O O", "tags": "111101100011101111100011001001100010010001111001001111000110010000110111121221211111212122211222211112121211212212112211112112211122112222221222111111111111111111111111", "positions_angstrom": [[8.262, 9.059, 11.908], [7.357, 10.321, 11.458], [5.878, 7.594, 11.838], [2.345, 7.39, 9.644], [8.864, 7.868, 6.53], [0.069, 1.964, 12.004], [1.658, 6.314, 10.632], [5.533, 2.681, 6.868], [7.373, 4.471, 6.228], [2.384, 2.802, 9.084], [0.461, 5.75, 15.613], [9.251, 3.909, 10.554], [4.857, 4.741, 11.958], [10.433, 10.126, 8.759], [4.603, 10.32, 10.802], [8.712, 1.329, 9.902], [8.776, 8.304, 10.549], [3.407, 1.86, 9.902], [7.789, 7.463, 9.573], [9.747, 3.645, 5.579], [7.304, 3.575, 8.672], [9.928, 2.061, 5.959], [9.468, 3.138, 14.374], [0.709, 4.471, 12.2], [4.35, 5.27, 8.988], [6.373, 3.944, 7.378], [2.612, 8.758, 10.408], [0.784, 9.171, 7.747], [3.167, 4.187, 8.869], [1.85, 5.632, 12.093], [3.244, 4.766, 12.191], [6.188, 0.344, 5.849], [8.029, 0.079, 7.694], [1.421, 7.861, 8.432], [0.149, 3.324, 11.176], [2.064, 2.247, 7.62], [4.922, 0.519, 8.202], [1.994, 10.092, 14.089], [10.311, 8.581, 6.61], [8.949, 4.845, 6.361], [3.718, 6.763, 9.067], [5.483, 3.649, 12.917], [7.14, 8.149, 12.683], [8.537, 4.5, 9.226], [4.775, 1.011, 9.751], [1.906, 10.106, 7.063], [2.13, 1.106, 6.487], [7.486, 1.356, 10.987], [5.07, 1.144, 6.702], [5.334, 5.141, 7.719], [0.703, 9.416, 17.422], [1.929, 10.45, 17.335], [6.102, 1.787, 10.255], [7.95, 5.88, 9.808], [7.746, 10.481, 6.089], [3.649, 1.097, 5.903], [9.071, 6.394, 5.856], [5.12, 4.818, 10.348], [1.262, 1.003, 14.356], [9.815, 1.931, 7.588], [0.899, 1.515, 5.488], [1.318, 7.9, 17.057], [9.45, 4.824, 7.918], [9.256, 0.728, 8.527], [8.181, 7.773, 8.015], [7.981, 8.925, 5.649], [4.453, 8.256, 12.243], [7.884, 2.197, 12.301], [8.751, 1.072, 5.372], [3.527, 9.402, 11.54], [6.283, 7.72, 10.238], [1.054, 3.079, 9.886], [10.345, 1.092, 18.984], [7.117, 9.122, 24.199], [7.21, 10.116, 20.435], [8.867, 6.538, 23.1], [5.365, 1.286, 23.098], [3.616, 4.808, 20.446], [5.365, 6.536, 23.101], [1.091, 8.811, 14.561], [7.076, 5.007, 20.513], [7.606, 9.1, 18.554], [7.91, 0.193, 17.044], [5.311, 6.222, 20.869], [1.864, 10.417, 24.569], [8.911, 8.989, 20.706], [0.12, 5.13, 22.621], [0.354, 8.949, 19.022], [0.116, 9.125, 24.2], [1.865, 6.536, 23.105], [0.113, 10.379, 22.616], [1.906, 0.647, 20.842], [1.191, 3.17, 16.342], [3.614, 10.374, 22.614], [0.116, 3.873, 24.202], [7.117, 2.4, 22.81], [1.864, 2.723, 24.625], [3.731, 1.862, 16.186], [5.468, 2.387, 19.38], [3.086, 8.674, 19.57], [4.126, 0.742, 18.757], [8.867, 7.974, 24.627], [8.175, 0.476, 14.997], [5.365, 10.415, 24.57], [8.786, 2.436, 19.255], [0.117, 7.655, 22.81], [8.851, 6.314, 20.966], [8.819, 1.068, 20.975], [8.864, 10.416, 24.574], [3.799, 10.238, 20.502], [8.867, 1.287, 23.1], [3.616, 9.123, 24.198], [10.488, 10.36, 20.514], [1.866, 7.976, 24.628], [8.861, 3.783, 20.783], [7.265, 6.335, 18.969], [7.118, 10.373, 22.614], [3.615, 7.649, 22.812], [5.523, 9.065, 20.454], [1.8, 3.79, 20.456], [7.168, 1.053, 18.936], [4.045, 10.47, 16.688], [0.116, 2.407, 22.807], [8.87, 7.524, 19.175], [4.044, 8.166, 16.729], [7.117, 7.649, 22.811], [8.863, 5.165, 24.572], [1.856, 7.22, 19.08], [8.981, 7.332, 17.01], [8.247, 5.196, 15.53], [5.366, 2.723, 24.624], [3.612, 5.122, 22.618], [0.083, 4.875, 20.494], [5.438, 1.066, 20.98], [7.114, 5.123, 22.616], [3.615, 2.4, 22.811], [5.364, 5.164, 24.574], [3.615, 3.871, 24.202], [8.868, 2.724, 24.627], [1.863, 1.288, 23.096], [6.004, 10.375, 16.646], [5.366, 7.974, 24.625], [7.116, 3.871, 24.2], [1.866, 5.166, 24.581], [1.901, 6.657, 13.304], [7.047, 3.608, 18.958], [1.922, 2.252, 18.416], [3.385, 9.785, 14.868], [1.827, 6.352, 20.95], [9.793, 4.021, 16.381], [3.389, 6.03, 18.776], [5.314, 7.556, 18.686], [3.885, 3.45, 18.864], [9.44, 9.498, 12.885], [7.774, 4.472, 13.312], [9.521, 7.277, 15.121], [2.725, 7.267, 15.281], [5.372, 3.722, 20.883], [9.826, 9.816, 16.697], [9.176, 6.47, 13.39], [2.5, 10.116, 12.534], [9.536, 1.098, 13.675], [2.85, 3.18, 14.723], [3.433, 5.438, 15.39], [5.718, 6.084, 12.424], [10.257, 3.759, 18.633], [0.04, 6.281, 19.004], [8.657, 2.175, 17.109]]}, "structure_after_r2SCAN": {"cell_angstrom": [10.5, 10.5, 30.0], "elements": "Si O Si Si Si O O O O Si O O Si O O O O O Si O O Si O O Si Si O Si O Si O O O O Si O O Si O Si O O O Si Si O Si Si Si O Si O O O Si O O O O O O O O Si O O O O O Si O O O Hf Hf Hf Hf Hf Hf O Hf O Hf O O O O O Hf Hf O O O O Hf O O O Hf O O O O O Hf O O O O Hf Hf Hf Hf O O O O O O O O Hf O Hf O O O Hf O O O O Hf O O O O Hf O Hf O O Hf O O O La O O Pa O La O O La Pa Pa O O O O Pa La O O O O O", "tags": "111101100011101111100011001001100010010001111001001111000110010000110111121221211111212122211222211112121211212212112211112112211122112222221222111111111111111111111111", "positions_angstrom": [[8.278, 9.058, 11.896], [7.37, 10.297, 11.396], [5.899, 7.601, 11.815], [2.343, 7.385, 9.64], [8.864, 7.868, 6.53], [0.068, 1.96, 11.999], [1.659, 6.294, 10.612], [5.533, 2.681, 6.868], [7.373, 4.471, 6.228], [2.384, 2.802, 9.084], [0.48, 5.859, 15.55], [9.256, 3.919, 10.566], [4.9, 4.737, 11.924], [10.433, 10.126, 8.759], [4.606, 10.31, 10.786], [8.715, 1.349, 9.891], [8.803, 8.277, 10.558], [3.408, 1.862, 9.905], [7.806, 7.459, 9.571], [9.747, 3.645, 5.579], [7.304, 3.575, 8.672], [9.928, 2.061, 5.959], [9.471, 3.141, 14.395], [0.757, 4.452, 12.188], [4.35, 5.27, 8.988], [6.373, 3.944, 7.378], [2.6, 8.748, 10.415], [0.784, 9.171, 7.747], [3.167, 4.187, 8.869], [1.89, 5.624, 12.073], [3.285, 4.741, 12.127], [6.188, 0.344, 5.849], [8.029, 0.079, 7.694], [1.421, 7.861, 8.432], [0.16, 3.315, 11.173], [2.064, 2.247, 7.62], [4.922, 0.519, 8.202], [1.989, 10.047, 14.072], [10.311, 8.581, 6.61], [8.949, 4.845, 6.361], [3.718, 6.763, 9.067], [5.527, 3.654, 12.89], [7.137, 8.177, 12.681], [8.538, 4.498, 9.226], [4.777, 1.013, 9.752], [1.906, 10.106, 7.063], [2.13, 1.106, 6.487], [7.491, 1.344, 10.978], [5.07, 1.144, 6.702], [5.334, 5.141, 7.719], [0.78, 9.48, 17.391], [2.0, 10.52, 17.31], [6.101, 1.789, 10.264], [7.95, 5.876, 9.805], [7.746, 10.481, 6.089], [3.649, 1.097, 5.903], [9.071, 6.394, 5.856], [5.158, 4.811, 10.32], [1.242, 0.949, 14.334], [9.815, 1.931, 7.588], [0.899, 1.515, 5.488], [1.426, 7.98, 17.029], [9.45, 4.824, 7.918], [9.256, 0.728, 8.527], [8.181, 7.773, 8.015], [7.981, 8.925, 5.649], [4.468, 8.239, 12.211], [7.908, 2.158, 12.304], [8.751, 1.072, 5.372], [3.535, 9.389, 11.53], [6.301, 7.733, 10.218], [1.042, 3.07, 9.868], [10.428, 1.143, 18.942], [7.217, 9.175, 24.149], [7.306, 10.168, 20.4], [8.967, 6.591, 23.05], [5.464, 1.339, 23.048], [3.718, 4.861, 20.395], [5.465, 6.588, 23.052], [1.083, 8.757, 14.51], [7.172, 5.062, 20.466], [7.701, 9.152, 18.516], [7.98, 0.244, 17.024], [5.41, 6.276, 20.81], [1.964, 10.47, 24.519], [9.008, 9.043, 20.658], [0.22, 5.182, 22.571], [0.451, 9.009, 18.985], [0.216, 9.178, 24.15], [1.965, 6.589, 23.055], [0.212, 10.432, 22.566], [2.001, 0.706, 20.778], [1.247, 3.247, 16.255], [3.713, 10.427, 22.564], [0.216, 3.925, 24.152], [7.216, 2.452, 22.76], [1.963, 2.776, 24.576], [3.835, 1.846, 16.074], [5.559, 2.448, 19.328], [3.188, 8.752, 19.505], [4.208, 0.801, 18.689], [8.967, 8.026, 24.577], [8.156, 0.476, 14.98], [5.465, 10.468, 24.521], [8.878, 2.488, 19.224], [0.216, 7.708, 22.76], [8.956, 6.37, 20.909], [8.907, 1.126, 20.927], [8.963, 10.468, 24.525], [3.892, 10.307, 20.453], [8.967, 1.34, 23.05], [3.716, 9.175, 24.148], [10.579, 10.42, 20.472], [1.965, 8.029, 24.578], [8.964, 3.835, 20.744], [7.375, 6.382, 18.918], [7.217, 10.425, 22.564], [3.715, 7.701, 22.763], [5.617, 9.136, 20.408], [1.887, 3.865, 20.396], [7.257, 1.104, 18.887], [4.106, 10.467, 16.663], [0.215, 2.46, 22.757], [8.972, 7.577, 19.108], [4.122, 8.171, 16.701], [7.216, 7.702, 22.761], [8.962, 5.218, 24.522], [1.965, 7.283, 19.058], [9.07, 7.399, 16.942], [8.33, 5.29, 15.428], [5.466, 2.776, 24.574], [3.712, 5.175, 22.568], [0.168, 4.942, 20.442], [5.525, 1.128, 20.925], [7.213, 5.176, 22.566], [3.714, 2.452, 22.761], [5.463, 5.217, 24.524], [3.714, 3.924, 24.152], [8.967, 2.776, 24.578], [1.963, 1.341, 23.046], [6.065, 10.368, 16.644], [5.466, 8.027, 24.575], [7.216, 3.924, 24.15], [1.965, 5.219, 24.531], [2.016, 6.648, 13.271], [7.143, 3.662, 18.92], [2.002, 2.313, 18.37], [3.362, 9.724, 14.876], [1.921, 6.425, 20.905], [9.856, 4.103, 16.355], [3.485, 6.092, 18.734], [5.418, 7.62, 18.648], [3.979, 3.508, 18.812], [9.431, 9.528, 12.89], [7.835, 4.491, 13.262], [9.516, 7.336, 15.011], [2.742, 7.26, 15.318], [5.465, 3.772, 20.834], [9.904, 9.893, 16.673], [9.187, 6.51, 13.272], [2.533, 10.122, 12.531], [9.545, 1.119, 13.692], [2.958, 3.199, 14.661], [3.492, 5.435, 15.367], [5.764, 6.081, 12.382], [10.334, 3.818, 18.564], [0.145, 6.344, 18.946], [8.733, 2.25, 17.069]]}, "run_times": ["melt and quench of 2 cells with the learned potential PET-MAD, 64 runs (168 atoms): 1,933 to 6,230 s each on 4 vCPUs (AMD EPYC, Intel Xeon).", "r²SCAN relaxation, 128 runs (168 atoms): 371 to 2,107 s each on 16 vCPUs (AMD EPYC, Intel Xeon).", "HSE06 single point, 4 runs (168 atoms): 621 to 896 s each on 16 vCPUs (AMD EPYC, Intel Xeon)."]}